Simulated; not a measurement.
{"material": "amorphous As₁₄Sn₁₁Te₇₅", "family": "selector and phase-change alloys", "design": {"base": "Te", "second": "As", "second_percent": 14, "third": "Sn", "third_percent": 11, "fourth": null, "fourth_percent": 0}, "nominal_atomic_percent": {"As": 14.0, "Sn": 11.0, "Te": 75.0}, "method": "One cell of this glass, which learned potentials quenched from the melt and DFT then relaxed. One cell's values scatter about the glass's. The melts were cooled under a load, which was chosen to bring six trial glasses near their measured densities. So fast a quench leaves more disorder than a real glass has, and the composition may really crystallise or unmix. VASP then calculated the cells in r²SCAN+rVV10 at one k-point, without spin. A cell counts as relaxed if no force is over 0.15 eV/Å. A learned potential proposes how the ions follow a strain or a field, and directions in which it slides are pinned. That can leave one cell's modulus a fifth too high. The moduli are Voigt's averages, an upper bound. Neighbours are counted within 0.4 Å of the sum of their covalent radii but not across four-membered rings, and their means are over the atoms. The mean bond length averages each kind of bond's median. The formation energy is from the elements' crystals and molecules, whose runs had their own cutoff and k-meshes, with no correction. The electrons' responses are plain r²SCAN's. The spectrum is of independent electrons on a finer mesh, with the empty bands raised by HSE06's shift. Tauc's line is fitted where α is 100,000 to 400,000 per cm. The index is at 1550 nm, from that spectrum alone. The index leaves out the defects' absorption, below the Tauc gap or under 0.25 eV in r²SCAN. A nearly gapless cell's index can be a fifth from the others'.", "check_against_measurements": {"summary": "Against measurements on chalcogenide films and glasses, this method's mean error, and its root-mean-square error in a change, were: density 3% low and 4% (32 cases, and 1 with no value); Young's modulus 14% low and 20% (32 cases); index 7% high and 11% (18 cases); dielectric constant κ 4% high and 24% (8 cases, and 2 with no value); Tauc gap 22% low and 29% (27 cases). Over amorphous materials of all sorts, they were 1% high and 2% for 50 bond lengths, and 1% high and 13% for 53 coordination numbers. Between like materials the Tauc gap did no better than predicting no change. There were too few cases to judge dielectric constant κ. No formation energy or thermal conductivity was compared.", "properties": {"density": {"bar": "met", "least_change_taken_as_resolved": "10%"}, "Young's modulus": {"bar": "missed, with an error in a change of 20%, against a bar of 13% and 44% for predicting no change", "least_change_taken_as_resolved": "22%"}, "refractive index": {"bar": "missed, with an error in a change of 11%, against a bar of 3.5% and 22% for predicting no change", "least_change_taken_as_resolved": "13%"}, "mean bond length": {"bar": "missed, with an error in a change of 2.7% among films, against a bar of 2% and 22% for predicting no change", "least_change_taken_as_resolved": "4%"}, "mean coordination number": {"bar": "missed, with an error in a change of 13% (15% among films), against a bar of 10% and 69% for predicting no change", "least_change_taken_as_resolved": "17%"}}, "failed": {"Tauc gap, between like materials": "an error in a change of 29%, against a bar of 9% and 24% for predicting no change"}}, "atoms_in_the_cell": {"As": 14, "Sn": 11, "Te": 75}, "density_g_per_cm3": 5.774, "youngs_modulus_gpa": 20.04, "mean_coordination": 2.76, "mean_bond_length_angstrom": 2.852, "formation_energy_ev_per_atom": 0.056, "refractive_index": 5.121, "tauc_gap_ev": 0.327, "bulk_modulus_gpa": 19.142, "shear_modulus_gpa": 7.559, "hse06_gap_between_levels_at_gamma_ev": 0.355, "failures": ["It gave no response to a field. Its gap in r²SCAN is under 0.25 eV, which is too narrow for a finite field."], "structure_from_the_learned_potential": {"cubic_cell_side_angstrom": 14.955, "positions_angstrom": {"As": [[4.591, 9.031, 8.843], [3.857, 1.159, 4.805], [14.513, 13.891, 9.936], [7.876, 7.489, 11.113], [10.594, 1.041, 14.424], [7.943, 10.697, 13.567], [13.732, 1.069, 10.925], [7.664, 14.079, 13.234], [8.151, 1.292, 14.307], [14.768, 2.361, 9.103], [12.686, 2.402, 7.759], [2.455, 1.665, 2.768], [10.709, 9.856, 4.584], [11.76, 6.808, 0.001]], "Sn": [[6.479, 2.208, 10.74], [4.982, 13.041, 9.339], [5.846, 5.683, 6.693], [9.871, 4.896, 7.221], [9.303, 12.431, 1.847], [12.241, 14.17, 4.675], [11.396, 8.432, 8.667], [7.008, 8.118, 3.125], [13.433, 9.645, 12.163], [7.919, 3.346, 4.051], [3.309, 10.152, 5.26]], "Te": [[2.992, 7.246, 5.148], [11.323, 3.875, 9.486], [14.287, 4.773, 10.105], [5.526, 5.462, 2.015], [4.855, 1.354, 1.088], [6.4, 10.475, 10.281], [0.856, 12.527, 13.696], [1.549, 7.177, 12.711], [10.829, 3.119, 4.727], [8.719, 0.238, 2.929], [14.234, 3.866, 13.212], [2.735, 10.823, 8.234], [6.742, 12.474, 0.224], [14.37, 8.833, 9.554], [0.438, 6.5, 4.334], [10.598, 9.683, 11.271], [14.775, 5.904, 7.054], [12.071, 6.684, 6.157], [5.582, 6.134, 10.793], [2.291, 4.663, 1.049], [6.057, 14.459, 3.103], [8.243, 10.682, 4.158], [11.846, 5.423, 3.54], [9.563, 1.655, 12.083], [11.266, 4.284, 0.638], [2.133, 5.246, 10.778], [2.71, 6.391, 7.958], [7.427, 14.789, 9.197], [11.621, 0.089, 8.5], [10.936, 13.402, 14.444], [4.786, 9.986, 2.508], [2.034, 9.972, 14.701], [1.47, 14.209, 2.191], [3.864, 2.56, 9.483], [3.085, 14.174, 14.804], [3.259, 7.94, 1.425], [1.914, 13.692, 11.198], [8.341, 11.169, 8.202], [1.92, 9.319, 10.9], [12.952, 12.762, 11.688], [5.697, 12.816, 6.391], [14.591, 3.701, 1.046], [12.03, 6.78, 12.33], [9.963, 9.964, 0.161], [8.228, 6.181, 4.995], [5.805, 9.062, 6.491], [8.643, 7.293, 8.541], [14.523, 9.632, 5.595], [12.004, 11.766, 3.224], [11.039, 10.883, 7.008], [14.059, 9.804, 1.086], [14.82, 14.312, 5.786], [9.072, 5.428, 12.366], [14.283, 6.996, 0.944], [6.383, 4.745, 13.108], [3.44, 3.163, 14.05], [2.852, 0.133, 8.683], [14.584, 11.93, 7.277], [8.802, 7.46, 0.932], [7.405, 3.388, 7.786], [0.833, 10.515, 3.345], [10.017, 14.888, 6.169], [10.26, 12.293, 10.158], [4.57, 4.138, 4.314], [6.292, 8.7, 14.024], [0.743, 1.547, 12.596], [5.294, 14.821, 12.332], [4.31, 10.415, 12.898], [2.2, 2.717, 6.254], [3.167, 13.52, 5.343], [6.594, 0.648, 6.672], [0.168, 2.34, 4.41], [8.192, 4.435, 1.297], [13.688, 14.089, 0.851], [12.386, 1.003, 2.535]]}}, "structure_relaxed_by_dft": {"cubic_cell_side_angstrom": 15.08, "positions_angstrom": {"As": [[4.691, 9.07, 8.844], [3.778, 1.219, 4.829], [14.725, 13.953, 10.092], [7.943, 7.571, 11.102], [10.783, 1.121, 14.405], [8.068, 10.834, 13.679], [13.887, 1.061, 11.017], [7.711, 14.269, 13.465], [8.309, 1.374, 14.492], [14.968, 2.344, 9.192], [12.869, 2.467, 7.823], [2.436, 1.717, 2.76], [10.744, 10.015, 4.594], [11.819, 6.805, 0.087]], "Sn": [[6.388, 1.992, 10.782], [4.742, 12.954, 9.321], [6.027, 5.647, 6.794], [9.999, 4.896, 7.172], [9.497, 12.599, 1.818], [12.321, 14.34, 4.683], [11.422, 8.436, 8.687], [7.078, 8.337, 3.267], [13.373, 9.4, 12.491], [7.982, 3.495, 3.964], [3.38, 10.178, 5.274]], "Te": [[2.928, 7.252, 5.272], [11.504, 3.998, 9.49], [14.516, 4.75, 10.207], [5.632, 5.792, 2.058], [4.815, 1.298, 1.221], [6.568, 10.548, 10.211], [0.922, 12.566, 13.899], [1.63, 7.236, 12.849], [10.959, 3.128, 4.769], [8.758, 0.162, 2.955], [14.237, 3.786, 13.341], [2.71, 10.828, 8.282], [6.859, 12.563, 0.298], [14.366, 8.902, 9.85], [0.307, 6.754, 4.533], [10.664, 9.745, 11.314], [14.873, 5.905, 7.197], [12.228, 6.732, 6.145], [5.549, 6.432, 10.65], [2.306, 4.792, 1.039], [6.2, 14.291, 3.117], [8.329, 11.05, 4.156], [11.835, 5.459, 3.551], [9.528, 1.707, 12.155], [11.34, 4.264, 0.571], [2.206, 5.229, 11.015], [2.692, 6.443, 8.073], [7.593, 14.595, 9.278], [11.731, 0.188, 8.558], [11.102, 13.574, 14.552], [4.811, 10.131, 2.549], [2.092, 10.07, 14.851], [1.456, 14.363, 2.242], [3.832, 2.509, 9.515], [3.157, 14.264, 15.013], [3.399, 7.933, 1.518], [1.991, 13.765, 11.316], [8.322, 11.768, 8.393], [1.868, 9.327, 10.974], [13.249, 12.752, 11.92], [5.608, 12.94, 6.456], [14.746, 3.79, 1.059], [12.074, 6.675, 12.532], [10.056, 10.119, 0.177], [8.374, 6.219, 5.047], [5.86, 9.085, 6.489], [8.693, 7.353, 8.552], [14.528, 10.043, 5.62], [12.117, 11.88, 3.242], [11.154, 10.865, 7.049], [14.123, 9.849, 1.054], [14.853, 14.65, 5.843], [8.997, 5.378, 12.259], [14.346, 6.998, 1.05], [6.297, 4.458, 12.561], [3.467, 3.074, 14.338], [2.735, 0.102, 8.755], [14.859, 12.222, 7.397], [8.879, 7.572, 1.01], [7.623, 3.31, 7.961], [0.798, 10.554, 3.223], [10.135, 15.027, 6.269], [10.87, 12.414, 10.402], [4.857, 4.277, 4.262], [6.37, 8.844, 14.06], [0.707, 1.506, 12.76], [5.312, 14.998, 12.661], [4.334, 10.48, 12.994], [2.078, 2.737, 6.189], [3.169, 13.679, 5.287], [6.578, 0.638, 6.917], [0.023, 2.37, 4.361], [8.343, 4.593, 1.225], [13.825, 14.215, 0.817], [12.432, 1.0, 2.485]]}}, "run_times": ["melt and quench on a learned NEP in LAMMPS, and an anneal on PET-MAD-S 1.6, 6 runs (100 atoms): 632 to 1,058 s each on 4 vCPUs (AMD EPYC, Intel Xeon).", "r²SCAN+rVV10 relaxation in VASP, 6 runs (100 atoms): 963 to 3,033 s each on 16 vCPUs (AMD EPYC, Intel Xeon).", "a step, with no result, 4 runs: 66 to 129 s each on 16 vCPUs (AMD EPYC, Intel Xeon).", "r²SCAN+rVV10 elastic constants in VASP, 6 runs (100 atoms): 1,378 to 2,094 s each on 16 vCPUs (AMD EPYC).", "HSE06 levels in VASP, 4 runs (100 atoms): 167 to 232 s each on 16 vCPUs (Intel Xeon).", "r²SCAN optical spectrum in VASP, 4 runs (100 atoms): 672 to 894 s each on 16 vCPUs (AMD EPYC)."]}